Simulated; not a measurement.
{"property": "how strain changes a point defect's energies", "host": "L1₂ Al3Sc", "formula": "Al3Sc", "defect": "Be on a site of Al", "symbol": "Be_Al", "method": "Plane-wave PAW DFT, in a supercell of 108 sites with 6×6×6 k-points, Methfessel–Paxton smearing of 0.2 eV and the defect's own symmetry, at 0 K and without vibrations, dispersion or spin–orbit coupling. It started on that site and was rattled and relaxed, and no other site was searched. PBEsol relaxed the atoms to 0.005 eV/Å without strain, and to 0.01 at each strain of the series. r²SCAN and RPBE each moved the atoms again, without strain. Each method has its own lattice and elastic constants, and its cutoff's middle is 390 eV in PBEsol, 450 eV in r²SCAN and 390 eV in RPBE. Each relaxed cell was searched for lower electronic states of that symmetry. A strained one starts from the unstrained structure and magnetic order, so another form may come lower under strain. Dipoles come from the stress less the perfect supercell's, averaged over the defect's own symmetry.", "known_error": "On about 4×4×4 k-points the main method (PBEsol, or RPBE in Fe, Co and Ni) missed 63 measured volumes of solutes and vacancies in elemental metals by just over 25% of their mean size on average, with every clear sign right, which narrowly fails a mark that was set beforehand. It was worst in iron and for both vacancies that were checked, whose contractions came out about twice the measured ones. No compound was checked. The series' departures from straight lines depend on the k-mesh, and are unsure.", "definitions": "Strain and stress are positive in tension. The conventional cell's a lies along x and its b in the plane of x and y, and tensors are listed as xx, yy, zz, yz, xz and xy. The elastic dipole is minus the formation energy's slope in the strain, with the atoms' chemical potentials fixed. The relaxation volume is that energy's slope in the pressure, where 1 Å³ is 6.24 meV/GPa. It's the crystal's change of volume at a fixed number of sites. An atom's listed neighbours are only its nearest, and may leave out bonds that are over about a tenth longer. Under biaxial strain the crystal is a film on the named plane with a free face, and under uniaxial stress a bar along the named direction with free sides, both by linear elasticity. Slopes are for the printed orientation under each equivalent plane or direction. The series takes at each sign the one that lowers the energy most, as if the defect could turn.", "notes": [], "host_crystal": {"space_group": "Pm-3m", "a_b_c_Å": {"PBEsol": [4.071, 4.071, 4.071], "r²SCAN": [4.086, 4.086, 4.086], "RPBE": [4.138, 4.138, 4.138]}, "volume_per_atom_Å3": {"PBEsol": 16.87, "r²SCAN": 17.06, "RPBE": 17.71}, "bulk_modulus_GPa": {"PBEsol": 92, "r²SCAN": 94, "RPBE": 83}, "elastic_constants_in_PBEsol_GPa": {"C11": 192, "C12": 42, "C44": 78}}, "structure_in_PBEsol": {"point_group_within_0.04_Å": "4/mmm", "in_words": "One Be has 8 Al at 2.82 Å and 4 Sc at 2.86 Å, and lies on a site of Al, which in the perfect crystal has 12 neighbours at a mean 2.88 Å.", "nearest_atoms_Å": ["Be 0.00 0.00 0.00", "Al 2.00 -1.99 0.00", "Al 2.00 0.00 -1.99", "Al 2.00 0.00 1.99", "Al -2.00 -1.99 0.00", "Al -2.00 0.00 -1.99", "Al 2.00 1.99 0.00", "Al -2.00 0.00 1.99", "Al -2.00 1.99 0.00", "Sc 0.00 -2.02 -2.02", "Sc 0.00 -2.02 2.02", "Sc 0.00 2.02 -2.02", "Sc 0.00 2.02 2.02"]}, "Bader_charges_and_volumes_in_PBEsol": "Be -0.02 e and 12.0 Å³; the perfect host's Al -0.36 e and 18.4 Å³; the perfect host's Sc +1.09 e and 12.2 Å³", "elastic_dipole_eV": {"PBEsol": [-3.2, -3.3, -3.3, 0.0, 0.0, 0.0], "r²SCAN": [-3.0, -3.2, -3.2, 0.0, 0.0, 0.0], "RPBE": [-3.0, -3.3, -3.3, 0.0, 0.0, 0.0]}, "relaxation_volume_Å3": {"PBEsol": -5.7, "r²SCAN": -5.4, "RPBE": -6.2}, "slopes_of_the_formation_energy": {"meV_per_%_of_biaxial_strain": {"(0 0 1), (0 1 0)": {"PBEsol": 51, "r²SCAN": 49, "RPBE": 49}, "(1 0 0)": {"PBEsol": 52, "r²SCAN": 52, "RPBE": 52}}, "meV_per_%_of_strain_under_uniaxial_stress": {"[1 0 0], [0 1 0], [0 0 1]": {"PBEsol": 21, "r²SCAN": 21, "RPBE": 21}}}, "agreement_of_the_methods": "Each of the defect's volumes and slopes has 3 methods. Of the 4 that aren't close to zero, they agree on every sign, and their range is a median 3% of the largest size.", "series_in_PBEsol": {"hydrostatic_pressure": {"volume_change_%": [-1.5, 0.0, 1.5], "pressure_GPa": [1.42, 0.0, -1.33], "defect": {"change_in_formation_energy_meV": [-50, 0, 48], "mean_distance_from_Be_to_its_8_nearest_Al_Å": [2.807, 2.821, 2.835]}}, "biaxial_strain_on_(0 0 1)_unless_another_is_named": {"strain_%": [-2.0, -1.0, 0.0, 1.0, 2.0], "stress_GPa": [-4.75, -2.26, 0.0, 2.05, 3.88], "volume_change_per_unit_strain": 1.56, "defect": {"plane": ["(1 0 0)", "(1 0 0)", null, "(0 0 1)", "(0 0 1)"], "change_in_formation_energy_meV": [-110, -53, 0, 50, 97], "mean_distance_from_Be_to_its_8_nearest_Al_Å": [2.811, 2.816, 2.821, 2.841, 2.86]}}, "uniaxial_stress_along_[1 0 0]_unless_another_is_named": {"strain_%": [-1.0, 0.0, 1.0], "stress_GPa": [-1.79, 0.0, 1.74], "volume_change_per_unit_strain": 0.64, "defect": {"direction": ["[0 1 0]", null, "[1 0 0]"], "change_in_formation_energy_meV": [-22, 0, 20], "mean_distance_from_Be_to_its_8_nearest_Al_Å": [2.819, 2.821, 2.835]}}}, "run_times": ["PBEsol relaxation, in the DFT code (108 atoms): 25 s on 32 vCPUs (AMD EPYC 9755).", "PBEsol relaxation and search for lower states of the perfect supercell, in the DFT code (108 atoms): 32 s on 32 vCPUs (AMD EPYC).", "PBEsol relaxation and search for lower states, in the DFT code (108 atoms): 125 s on 32 vCPUs (Intel Xeon).", "PBEsol relaxations and searches for lower states under strain of the perfect supercell, in the DFT code, 5 runs (108 atoms): 64 to 221 s each on 32 vCPUs (AMD EPYC).", "PBEsol relaxations and searches for lower states under strain, in the DFT code, 3 runs (108 atoms): 192 to 425 s each on 32 vCPUs (AMD EPYC, Intel Xeon).", "r²SCAN relaxation and search for lower states of the perfect supercell, in the DFT code (108 atoms): 53 s on 32 vCPUs (AMD EPYC).", "r²SCAN relaxation and search for lower states, in the DFT code (108 atoms): 232 s on 32 vCPUs (Intel Xeon).", "RPBE relaxation and search for lower states of the perfect supercell, in the DFT code (108 atoms): 46 s on 32 vCPUs (AMD EPYC).", "RPBE relaxation and search for lower states, in the DFT code (108 atoms): 133 s on 32 vCPUs (AMD EPYC)."]}